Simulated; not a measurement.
{"formula": "FeP4O12", "space_group": "P2_1", "property": "band gap", "method": {"name": "HSE06, without phonons or spin–orbit coupling", "program": "dft", "known_error": "In our tests on 44 magnetic insulators of 3d metals, HSE06 missed the measured gap, mostly an edge of absorption, by 0.7 eV on average, and was usually too wide."}, "notes": ["Whether the gap is direct is judged in the zone of the magnetic cell, which is twice as large as the crystal's primitive cell and folds its bands.", "The remaining notes are on the crystal's structure and ground state.", "r²SCAN+U can choose the wrong magnetic order, or give one to a crystal that really has none."], "caution": "The crystal's structure or ground state is in some doubt; see the notes after the results.", "structure": {"cell": {"a": 5.271, "b": 13.12, "c": 7.225, "beta": 100.01}, "sites": [["Fe", "2a", 0.0057, -0.0028, 0.01], ["P", "2a", 0.3271, 0.5938, 0.3756], ["P", "2a", 0.3802, 0.9298, 0.3917], ["P", "2a", 0.4784, 0.3639, 0.9641], ["P", "2a", 0.4839, 0.1362, 0.9673], ["O", "2a", 0.1212, 0.5267, 0.2703], ["O", "2a", 0.1263, 0.9586, 0.2757], ["O", "2a", 0.2084, 0.6927, 0.428], ["O", "2a", 0.2216, 0.3739, 1.022], ["O", "2a", 0.2255, 0.1246, 1.0214], ["O", "2a", 0.2947, 0.5754, 0.9319], ["O", "2a", 0.3027, 0.9266, 0.938], ["O", "2a", 0.3959, 0.865, 0.5616], ["O", "2a", 0.4239, 0.7503, 0.0111], ["O", "2a", 0.4771, 0.5382, 0.553], ["O", "2a", 0.4401, 0.3811, 0.7424], ["O", "2a", 0.4526, 0.1164, 0.7443]], "relaxed_in": "r²SCAN+U (U = 2.5 eV on Fe)", "starting_structure": "a calculated one from the Materials Project"}, "values": {"band_gap_eV": 1.41, "gap_type": "indirect, but nearly direct", "least_direct_gap_eV": 1.42, "sizes_of_the_largest_moments_within_atomic_spheres_μB": {"Fe": 4.1, "O": 0.43}}, "ground_state": {"method": "r²SCAN+U", "program": "dft", "energy_above_hull_meV_per_atom": 93, "band_gap_eV": 0.69, "magnetic_order": "antiferromagnetic"}, "notes_on_the_results": {"notes": ["The remaining notes are on the crystal's structure and ground state.", "The crystal's relaxation moved far from the starting structure."]}, "run_times": {"this_property": ["HSE06 single point with band energies (68 atoms, 6 k-points, bands at 6 k-points, spin-polarised): 3.4 min on 32 vCPUs (Intel Xeon)."]}}